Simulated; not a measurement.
{"formula": "ScRh2B2", "space_group": "I4/mmm", "property": "electric field gradients and quadrupole couplings", "method": {"name": "r²SCAN", "program": "dft", "known_error": "In our tests on 74 crystals, 83 quadrupole couplings of various elements lay typically 10% from the measured ones, and within 25% four times in five, though small ones can be far off."}, "notes": ["The gradients are for atoms at rest. Vzz is the tensor's principal value of largest size. A coupling is the size of eQVzz/h, for the isotope's tabulated quadrupole moment Q (Stone, IAEA, INDC(NDS)-0833, 2021)."], "caution": "Some of these results are doubtful; see the notes after them.", "values": {"sites": {"Sc": {"Vzz_1e21_V_per_m2": -4.82, "asymmetry": 0.0, "isotope": "45Sc", "quadrupole_coupling_size_MHz": 25.7, "highest_NQR_line_MHz": 5.5}, "Rh": {"Vzz_1e21_V_per_m2": 9.03, "asymmetry": 0.0}, "B": {"Vzz_1e21_V_per_m2": -0.35, "asymmetry": 0.0, "Vzz_axis": "along c (towards a neighbouring B)", "isotope": "11B", "quadrupole_coupling_size_MHz": 0.347, "highest_NQR_line_MHz": 0.174}}}, "structure": {"cell": {"a": 3.772, "c": 8.394}, "sites": [["Sc", "2a", 0, 0, 0], ["Rh", "4d", 0, 0.5, 0.25], ["B", "4e", 0, 0, 0.3872]], "relaxed_in": "r²SCAN", "starting_structure": "a calculated one from the Open Quantum Materials Database"}, "ground_state": {"method": "r²SCAN", "program": "dft", "energy_above_hull_meV_per_atom": 39, "magnetic_order": "none"}, "notes_on_the_results": {"notes": ["By Löwdin's projections, B's p orbital along the axis of Vzz holds 0.89 electrons, and the two across it 0.87 each on average. These counts move charge from anions to cations, so they compare only between sites with like neighbours, and to about 0.03 electron. In our tests an imbalance of under 0.2 electron followed the gradient poorly.", "At Sc and Rh, a coarser mesh of k-points may change the gradient by up to a quarter, or by 0.04 × 10²¹ V/m² where it is small."]}, "run_times": {"this_property": ["r²SCAN single point with electric field gradients, 2 runs (5 atoms): 13 s (3,200 k-points) and 25 s (6,912 k-points) on 4 vCPUs (AMD EPYC).", "r²SCAN single point (5 atoms, 1,600 k-points): 7 s on 4 vCPUs (AMD EPYC).", "Together these used 3.0 vCPU-minutes."]}}